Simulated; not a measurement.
{"formula": "Ba2LuIrO6", "space_group": "Fm-3m", "property": "surface energy and work function", "of": {"face": "(1 0 0)", "terminations": ["O, with 2 Ba at 0.10 Å beneath it as cut", "LuIrO4, with O at 1.97 Å beneath it as cut"]}, "method": {"name": "r²SCAN on a slab", "program": "dft", "known_error": "In our r²SCAN tests on four faces of Fe and Ni, work functions were 0.25 to 1.0 eV too low, and Fe's mean surface energy matched measurement; other magnets' are untested."}, "notes": ["The slab was started in the crystal's magnetic order, and no other was tried at the face.", "The surface stress is rough: in our test on one face of a metal, it went from 0.8 to 1.9 N/m with the mesh and the thickness.", "The moments are sizes, for each element's outermost atoms, however deep those lie. Each is within a sphere whose radius is about 0.4 of its atom's shortest bond, so a change in that bond at the face changes the value by that alone.", "The cut breaks 23.3 Ba–O (2.93 Å), 2.9 Ir–O (1.97 Å) and 2.9 Lu–O (2.17 Å) bonds per nm², for the two new faces together.", "The slab's two sides differ, so its energy and stress are their means, and any pair of numbers is in the order of the terminations.", "The slab is bare and stoichiometric. A learned potential (PET-OMat) chose its cut and starting positions, from which r²SCAN relaxed it, with its middle held. A reconstruction may have been missed, and no other thickness was tried.", "The values leave out spin–orbit coupling.", "The remaining notes are on the crystal's structure and ground state.", "Without a U, r²SCAN can turn an insulating oxide or halide with moments into a metal.", "The magnetic orders were compared without spin–orbit coupling, which is strong on Ir, and can change which is lowest.", "r²SCAN can give a metal moments that are too large, or that the real one lacks, and can choose the wrong order."], "caution": "The crystal's structure or ground state is in some doubt; see the notes after the results.", "values": {"mean_surface_energy_J_per_m2": 1.23, "work_function_eV": [2.55, 4.16], "mean_tensile_surface_stress_averaged_over_directions_N_per_m": 1.3, "outer_atoms_move_out_from_slab_middle_A": [{"O": 0.0}, {"Lu": -0.04, "Ir": -0.13, "O": -0.07}], "moment_within_spheres_of_topmost_atoms_μB": [{"Ir": 0.8}, {"Ir": 0.74}], "their_moment_within_spheres_in_the_crystal_μB": [{"Ir": 0.84}, {"Ir": 0.84}]}, "structure": {"cell": {"a": 8.285}, "sites": [["Ba", "8c", 0.25, 0.25, 0.25], ["Lu", "4a", 0, 0, 0], ["Ir", "4b", 0.5, 0.5, 0.5], ["O", "24e", 0.2623, 0, 0]], "relaxed_in": "r²SCAN", "starting_structure": "a calculated one from the Open Quantum Materials Database", "slab": {"atoms": 30, "thickness_A": 12.4, "surface_cell": {"a": 5.86, "b": 5.86, "gamma": 90.0}}}, "ground_state": {"method": "r²SCAN", "program": "dft", "energy_above_hull_meV_per_atom": 0, "magnetic_order": "ferromagnetic"}, "notes_on_the_results": {"notes": ["The remaining notes are on the crystal's structure and ground state.", "The Ir ions lie on a symmetry axis and, by a rough count from the net moment, may have their d level partly filled. Uniform strains that split it led to no clearly lower state, but no run started from a Jahn–Teller distortion that alternates from ion to ion. So r²SCAN could have missed a gap that needs such a distortion, or an order of the orbitals or charges.", "By the formula's charges, its Ir has four 5d electrons, and in an octahedron spin–orbit coupling usually leaves such an ion with no moment (J = 0). So the real crystal may well have no moments on Ir, and no order of them. In our tests K₂OsBr₆ and Ba₂YIrO₆ kept their moments even with the coupling, though both are really non-magnetic (Warzanowski et al., doi:10.1103/PhysRevB.108.125120, 2023; and Hammerath et al., arXiv:1707.06027, 2017)."]}, "run_times": {"this_property": ["The learned potential PET-OMat, first guess at the structure, which DFT may not use (10 atoms): 8 s on 4 vCPUs (AMD EPYC).", "The learned potential PET-OMat, screening and relaxations of candidate slabs, 3 runs (at most 96 atoms): from 67 s (1 face) to 2.9 min (7 faces) on 16 vCPUs (AMD EPYC), summing to 5.5 min.", "r²SCAN relaxation in a fixed cell, 4 runs (spin-polarised, cell with vacuum): from 62 s (30 atoms, 49 k-points, 6 steps) to 4.5 min (60 atoms, 28 k-points, 7 steps) on 16 vCPUs (AMD EPYC), summing to 9.0 min.", "r²SCAN single point, 8 runs (spin-polarised): from 49 s (10 atoms, 1,600 k-points) to 3.8 min (60 atoms, 60 k-points, cell with vacuum) on 16 vCPUs (AMD EPYC), summing to 14 min.", "Together these used 7.6 vCPU-hours.", "These runs were for 4 cuts of its faces together."]}}